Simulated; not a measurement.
{"formula": "K14Cd9Tl21", "space_group": "P-62m", "property": "relaxed structure and formation energy", "method": {"name": "r²SCAN", "program": "our DFT code", "known_error": "On alloys and other crystals with few anions or none in our tests, it missed measured formation enthalpies by 0.05 eV per atom and volumes by 1.5% on average. Its competing phases and elements may have used any of our builds. Put on one zero, their energies agreed within 0.13 meV per atom in nine of ten, but about one magnetic run in fifty ended in another state."}, "notes": ["A learned potential took the relaxation's first steps, and DFT finished it. No distortion of lower symmetry was looked for, except any that an order of spins or orbitals brings, so the crystal may be unstable against one.", "The values with spin–orbit coupling rest on a further run, with no atom moved. All the others leave it out. In our tests on six compounds, our DFT code and VASP differed by 0.01 eV per atom on average in the coupling's effect on the formation energy.", "The hull is built from a list of measured and predicted phases of these elements, in the same method. Most of those were relaxed by a learned potential and then loosely by DFT, which in a few left the potential's cell as it was.", "Without spin–orbit coupling, which lowers free atoms of Tl, Pb, Bi and Po, the cohesive energy is too high.", "The states at the Fermi level are averaged over about 0.1 eV.", "A label such as K1 counts that element's sites, in the structure's order.", "The formation energy is relative to bcc K, hcp Cd and hcp Tl.", "Our list of phases has no other structure of this formula, so none was compared."], "values": {"formation_energy_eV_per_atom": -0.178, "energy_above_hull_meV_per_atom": 0, "cohesive_energy_eV_per_atom": 1.66, "band_gap_eV": 0.0, "states_at_fermi_level_per_eV_per_atom": 0.17, "unenhanced_sommerfeld_coefficient_mJ_per_K2_per_mol_of_atoms": 0.4, "density_g_per_cm3": 6.47, "volume_Å3_per_atom": 34.15, "magnetic_order": "none", "formation_energy_with_spin_orbit_eV_per_atom": -0.205, "band_gap_with_spin_orbit_eV": 0.0, "states_at_fermi_level_with_spin_orbit_per_eV_per_atom": 0.32, "dimensions_of_bonding": 3, "is_polar": false, "nearest_neighbours_Å": {"Cd–Cd": 2.85, "Cd–Tl": 2.99, "Tl–Tl": 3.1, "K–Tl": 3.57, "K–Cd": 3.68}, "neighbours": {"K1": "9 Tl (6 at 3.90 and 3 at 4.00 Å) and 6 K at 4.47 Å", "K2": "4 Cd (2 at 3.68 and 2 at 3.80 Å), 7 Tl at 3.68 to 4.00 Å and 5 K (2 at 4.16, 1 at 4.31 and 2 at 4.36 Å)", "K3": "8 Tl at 3.57 to 4.06 Å and 5 K (2 at 4.16, 1 at 4.31 and 2 at 4.47 Å)", "Cd1": "4 Cd (2 at 2.85 and 2 at 3.05 Å), 2 Tl at 2.99 Å and 4 K at 3.80 Å", "Cd2": "4 Cd (1 at 2.98, 1 at 3.05 and 2 at 3.10 Å), 6 Tl (2 at 3.22, 2 at 3.30 and 2 at 3.35 Å) and 2 K at 3.68 Å", "Tl1": "6 Tl (3 at 3.10 and 3 at 3.45 Å) and 6 K (3 at 3.89 and 3 at 3.92 Å) [icosahedron]", "Tl2": "8 Tl (4 at 3.11, 2 at 3.45 and 2 at 3.86 Å) and 4 K (2 at 3.62 and 2 at 4.00 Å) [distorted icosahedron]", "Tl3": "3 Tl at 3.20 Å, 3 Cd at 3.35 Å and 6 K (3 at 3.81 and 3 at 4.06 Å) [distorted icosahedron]", "Tl4": "4 Tl (1 at 3.10, 2 at 3.11 and 1 at 3.25 Å) and 6 K at 3.57 to 4.00 Å", "Tl5": "5 Cd (1 at 2.99, 2 at 3.22 and 2 at 3.30 Å), 2 Tl at 3.20 Å and 4 K (1 at 3.58, 2 at 3.68 and 1 at 3.70 Å)"}, "lowest_mixture_of_other_formulas": [{"formula": "KTl2", "space_group": "Imma", "share_of_atoms": 0.444, "formation_energy_eV_per_atom": -0.178, "structure_is_from": "Alexandria"}, {"formula": "K8Tl11", "space_group": "R-3c", "share_of_atoms": 0.313, "formation_energy_eV_per_atom": -0.195, "structure_is_from": "the Materials Project"}, {"formula": "K3Cd16", "space_group": "P4/nnc", "share_of_atoms": 0.243, "formation_energy_eV_per_atom": -0.122, "structure_is_from": "the Materials Project"}], "energy_above_that_mixture_meV_per_atom": -8}, "structure": {"cell": {"a": 9.992, "c": 17.378}, "sites": [["K", "2c", "1/3", "2/3", 0], ["K", "6i", 0.2521, 0, 0.3226], ["K", "6i", 0.6122, 0, 0.1856], ["Cd", "3g", 0.8353, 0, 0.5], ["Cd", "6k", 0.172, 0.4736, 0.5], ["Tl", "2e", 0, 0, 0.1518], ["Tl", "3f", 0.7768, 0, 0], ["Tl", "4h", "1/3", "2/3", 0.337], ["Tl", "6i", 0.2929, 0, 0.0936], ["Tl", "6i", 0.6024, 0, 0.3917]], "relaxed_in": "r²SCAN", "before_relaxation": {"source": "a calculated one from the Materials Project", "space_group": "P-62m", "cell": {"a": 10.217, "c": 17.577}, "sites": [["K", "2c", "1/3", "2/3", 0], ["K", "6i", 0.2515, 0, 0.3219], ["K", "6i", 0.6122, 0, 0.1838], ["Cd", "3g", 0.8352, 0, 0.5], ["Cd", "6k", 0.1725, 0.4717, 0.5], ["Tl", "2e", 0, 0, 0.1525], ["Tl", "3f", 0.779, 0, 0], ["Tl", "4h", "1/3", "2/3", 0.3356], ["Tl", "6i", 0.2946, 0, 0.094], ["Tl", "6i", 0.5994, 0, 0.3912]]}}, "notes_on_the_results": {"notes": ["The relaxed crystal is itself among the listed phases, one from the Materials Project, and the Materials Project or the COD lists a sample in its space group.", "No moments survive from a start with parallel spins."]}, "run_times": {"relaxation_and_ground_state": ["The learned potential PET-MAD, first guess at the structure, which DFT may not use (44 atoms): 16 s on 4 vCPUs (AMD EPYC).", "Our DFT code, r²SCAN single point, 4 runs (44 atoms): from 39 s (32 k-points, light settings) to 75 s (32 k-points, spin-polarised, light settings) on 16 vCPUs (Intel Xeon), summing to 3.9 min.", "Our DFT code, r²SCAN relaxation (44 atoms, 48 k-points, 7 steps): 67 s on 16 vCPUs (Intel Xeon).", "Our DFT code, r²SCAN single point with band energies (44 atoms, 48 k-points, bands at 39 k-points): 1.9 min on 16 vCPUs (Intel Xeon).", "Our DFT code, r²SCAN single point with density of states (44 atoms, 18 k-points, 144-point k-mesh for the density of states): 67 s on 16 vCPUs (AMD EPYC).", "Our DFT code, r²SCAN+SOC single point with density of states (44 atoms, 18 k-points, 144-point k-mesh for the density of states): 3.3 min on 16 vCPUs (Intel Xeon).", "Together these used 3.0 vCPU-hours."]}}